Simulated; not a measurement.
{"formula": "Al5As3S3", "space_group": "Pmm2", "property": "point defect", "of": {"defect": "Mg on Al's site", "site": ["Al", "2g", 0, 0.3462, 0.0311]}, "method": {"name": "HSE06 supercell at one k-point, with the atoms held where r²SCAN left them after a search in PBEsol, and corrected for its size", "program": "VASP 6.6.1, with our DFT code for the band gap and the permittivities, and pydefect 0.10.1 for the correction", "known_error": "Only two deep acceptors' levels were checked, which were 0.06 and 0.13 eV deeper than measured; it binds localised holes less deeply than our study in r²SCAN, by up to 2 eV in the widest gaps."}, "notes": ["Charges from +1 to −1 were calculated, in a supercell of 55 atoms whose images lie 9.6 Å apart. There, at one mean-value k-point, away from Γ, VASP relaxed twelve defect structures with PBEsol, and then, with r²SCAN, the best at each charge that the defect held. A relaxation stops, often at its first step in the second functional, once it is predicted to gain under 4 meV more in the first or 8 meV in the second, and that gain is counted. One that runs out of steps may have up to 50 meV left. The size correction (after Kumagai and Oba) uses a static permittivity of 8.0 to 9.6 by axis. Of three sites it is on the one that is lowest at a charge of −1, by 0.30 and 0.46 eV in PBEsol. Its other charges were started only there, and on another site its levels may differ.", "Only the nearest neighbours are listed, so longer bonds may be left out.", "The remaining notes are on the crystal's structure and ground state.", "The gap in r²SCAN is typically 20 to 30% too narrow, by our tests."], "caution": "Some of these results are doubtful; see the notes after them.", "values": {"host_band_gap_eV": 2.31, "stable_charges": [0, -1], "further_charges_may_be_stable": true, "transition_levels": [{"charges": "0/-1", "above_valence_band_eV": null, "below_conduction_band_eV": null}]}, "structure": {"cell": {"a": 3.878, "b": 11.617, "c": 5.583}, "sites": [["Al", "1a", 0, 0, 0], ["Al", "2g", 0, 0.3462, 0.0311], ["Al", "2h", 0.5, 0.1755, 0.5045], ["As", "1c", 0.5, 0, 0.2621], ["As", "2g", 0, 0.178, 0.7641], ["S", "1b", 0, 0.5, 0.8066], ["S", "2h", 0.5, 0.3367, 0.2687]], "relaxed_in": "r²SCAN", "starting_structure": "a calculated one, made by putting other elements into a structure from the Materials Project or the Crystallography Open Database and relaxing it with the learned potential PET-OMat"}, "ground_state": {"method": "r²SCAN", "program": "our DFT code", "energy_above_hull_meV_per_atom": 25, "magnetic_order": "none"}, "notes_on_the_results": {"notes": ["VASP then ran HSE06 on two of the defect's structures and on the perfect cell, with the atoms held. Those are the states that were stable in r²SCAN or might become so, and the hybrid hasn't tested any other charge. The valence-band top is the perfect cell's highest level, moved by r²SCAN's step from its k-point to the true top, and the gap of 2.3 eV is HSE06's by our DFT code.", "As the Fermi level rises through the gap, the defect's charge goes from 0 to −1. (0/−1) isn't settled: at a charge of 0, the study in r²SCAN, with self-interaction taken out, traps its hole, and the hybrid binds it less than that study does, and by under 0.6 eV if at all, on a structure from that study. It isn't known whether the defect can turn positive.", "Counting from the valence-band top, the study from r²SCAN's energies, in the same gap, has (0/−1) at 0.71 eV. That study's energy at a charge of 0 isn't plain r²SCAN's, whose self-interaction tends to spread a carrier. The trapped hole's energy is taken from its orbital, as calculated in the same structure without that carrier.", "At a charge of −1, it has 3 S at 2.33 to 2.51 Å and 1 As at 2.60 Å, where Al had 3 S at 2.18 to 2.35 Å and 1 As at 2.46 Å.", "With self-interaction taken out, the study in r²SCAN traps a hole 0.71 eV from the valence-band top, at a charge of 0. Methods can differ by half an eV or more on such a carrier, even on one structure.", "These further numbers aren't settled. A state at a charge of 0 isn't counted, since a carrier is bound less than in r²SCAN with its self-interaction taken out. If it is counted, then by HSE06's own states, at 0 and −1, (0/−1) lies 0.27 eV above the valence-band top.", "No starting structure put a second hole into the first one's distortion, so a state with two may lie lower than any here, which would deepen its level or add one."]}, "run_times": {"this_property": ["Our DFT code, r²SCAN single point (11 atoms, 32 k-points): 7 s on 4 vCPUs (AMD EPYC).", "Our DFT code, HSE06 single point with band energies (11 atoms, 32 k-points, bands at 4 k-points): 83 s on 16 vCPUs (AMD EPYC).", "Our DFT code, r²SCAN single point with band energies (11 atoms, 72 k-points, bands at 4 k-points): 14 s on 4 vCPUs (AMD EPYC).", "Our DFT code, r²SCAN DFPT Γ-point phonons, permittivity and Born charges with their ground state (11 atoms, 64 k-points, further k-points of its own for the field's response): 47 s on 16 vCPUs (AMD EPYC).", "pydefect, finite-size charge corrections, 20 runs: 2 to 3 s each on 4 vCPUs, summing to 43 s.", "Its runs, timed or not, include those on the perfect crystal, and the semilocal search for the defect's structures."]}}